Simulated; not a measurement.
{"formula": "Mn8N", "space_group": "P4_2/mnm", "property": "relaxed structure and formation energy", "method": {"name": "r²SCAN", "program": "dft", "known_error": "On magnetic metals in our tests, it missed measured formation enthalpies by 0.08 eV per atom and volumes by 2% on average. Its competing phases and elements may have used any of our builds. Put on one zero, their energies agreed within 0.13 meV per atom in nine of ten, but about one magnetic run in fifty ended in another state."}, "notes": ["The hull is built from a list of measured and predicted phases of these elements, in the same method. Most of those were relaxed by a learned potential and then loosely by DFT, which in a few left the potential's cell as it was.", "In our tests the cohesive energies of 22 transition metals missed by 0.4 eV per atom on average, and a compound carries its elements' errors in proportion.", "The states at the Fermi level are averaged over about 0.1 eV.", "A label such as Mn1 counts that element's sites, in the structure's order.", "The formation energy is relative to antiferromagnetic δ-Mn (lower in r²SCAN than its usual form) and N₂ molecules.", "r²SCAN can give a metal moments that are too large, or that the real one lacks, and can choose the wrong order.", "r²SCAN's large moments on Mn made several metals' volumes over 5% too large in our tests."], "structure": {"cell": {"a": 8.969, "c": 3.046}, "sites": [["Mn", "4f", 0.151, 0.151, 0], ["Mn", "4f", 0.3838, 0.3838, 0], ["Mn", "8i", 0.1165, 0.6266, 0], ["N", "2a", 0, 0, 0]], "relaxed_in": "r²SCAN", "before_relaxation": {"source": "a guess, made by putting other elements into another crystal's structure, and relaxing or resizing it with learned potentials", "space_group": "P4_2/mnm", "cell": {"a": 9.094, "c": 2.847}, "sites": [["Mn", "4f", 0.1519, 0.1519, 0], ["Mn", "4f", 0.3892, 0.3892, 0], ["Mn", "8i", 0.1073, 0.6336, 0], ["N", "2a", 0, 0, 0]]}}, "values": {"formation_energy_eV_per_atom": -0.156, "energy_above_hull_meV_per_atom": 16, "cohesive_energy_eV_per_atom": 3.56, "band_gap_eV": 0.0, "states_at_fermi_level_per_eV_per_atom": 0.6, "unenhanced_sommerfeld_coefficient_mJ_per_K2_per_mol_of_atoms": 1.42, "density_g_per_cm3": 6.15, "volume_Å3_per_atom": 13.61, "magnetic_order": "antiferromagnetic", "kind_of_order_is_decided_in_this_method": true, "net_moment_μB_per_formula_unit": 0.0, "dimensions_of_bonding": 3, "is_polar": false, "nearest_neighbours_Å": {"Mn–N": 1.92, "Mn–Mn": 2.59}, "neighbours": {"Mn1": "1 N at 1.92 Å and 13 Mn at 2.59 to 3.12 Å", "Mn2": "2 N at 2.12 Å (92° apart) and 12 Mn at 2.76 to 3.05 Å", "Mn3": "12 Mn at 2.59 to 3.12 Å", "N": "6 Mn (2 at 1.92 and 4 at 2.12 Å) [NMn₆ octahedron, uneven bonds]"}, "lowest_mixture_of_other_formulas": [{"formula": "Mn4N", "space_group": "Pm-3m", "share_of_atoms": 0.556, "formation_energy_eV_per_atom": -0.31, "structure_is_from": "the Materials Project"}, {"formula": "Mn", "share_of_atoms": 0.444}], "energy_above_that_mixture_meV_per_atom": 16}, "notes_on_the_results": {"notes": ["DFT reaches this structure both by itself and after a learned potential has taken the relaxation's first steps. No distortion of lower symmetry was looked for, except any that an order of spins or orbitals brings, so the crystal may be unstable against one.", "Another structure of this formula, one built by analogy with a form of Fe₈N, in space group I4/mmm, lies 32 meV per atom above the crystal."]}, "run_times": {"relaxation_and_ground_state": ["The learned potential PET-OMat, first guess at the structure, which DFT may not use (18 atoms): 14 s on 4 vCPUs (AMD EPYC).", "r²SCAN single point, 11 runs (18 atoms, spin-polarised): from 27 s (40 k-points) to 69 s (162 k-points, light settings) on 4 vCPUs (Intel Xeon), summing to 9.1 min.", "r²SCAN single point, 153 runs (spin-polarised): from 7 s (18 atoms, 224 k-points, light settings) to 76 s (18 atoms, 162 k-points, light settings) on 16 vCPUs, summing to 58 min.", "r²SCAN relaxation, with its SCF unconverged (18 atoms, 256 k-points, spin-polarised): 84 s on 16 vCPUs (AMD EPYC).", "r²SCAN relaxation (18 atoms, 256 k-points, spin-polarised, 15 steps): 24 min on 16 vCPUs (AMD EPYC).", "r²SCAN relaxation, 19 runs (spin-polarised): from 11 s (18 atoms, 90 k-points, 5 steps) to 2.8 min (18 atoms, 144 k-points, 12 steps) on 16 vCPUs, summing to 14 min.", "r²SCAN single point with band energies (18 atoms, 352 k-points, bands at 163 k-points, spin-polarised): 29 s on 16 vCPUs (AMD EPYC).", "Together these used 27 vCPU-hours."]}}